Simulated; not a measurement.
{"formula": "Rb2PdBi2", "space_group": "Cmcm", "property": "orbital make-up of the electronic states", "method": {"name": "r²SCAN+rVV10, with Löwdin's projections of the states", "program": "our DFT code", "known_error": "In our tests on 61 crystals, our DFT code and VASP agreed within 0.05 eV on a centre and 1 point on a share nine times in ten, but another choice of orbitals often changes a share by 10 to 60% of itself, and typically moves a centre by 0.1 eV, or by 0.3 for an early metal's d and 0.7 for a metal's p."}, "notes": ["Our DFT code projects the states on free atoms' orbitals, made orthogonal by Löwdin's method, and our own script averages over energy, so counts and shares are approximate.", "A shell's centre is the mean energy of the middle 80% of its filled states, over all its element's atoms, and its marks are the means around their 10% and 90% points. Its count includes its share of the bonds, so a formally empty shell has one too.", "Energies are from the valence-band top, and states are counted down to −12 eV, or −17 for Rb 4p, Bi 6s and Bi 6p. A shell may have gaps between its marks, so its centre is a mean and needn't be a level. Weight in a distant band can pull a mark far out, and the centre too.", "The shares of the highest filled and the lowest empty state are means over any states that are degenerate with them. Those within 0.3 eV can differ, since a flatter band nearby can outweigh that state.", "The rest of the states lies in shells that aren't named, such as most elements' outer s, or in no orbital, as between the atoms. Most metals' empty p shells aren't projected on, so their neighbours' counts and shares take in part of that weight.", "These states are calculated without spin–orbit coupling, which would split Bi 6p and Rb 4p.", "The remaining notes are on the crystal's structure and ground state.", "With spin–orbit coupling a gap in r²SCAN+rVV10 is usually too narrow, so it needn't be nearer the real one than the gap without."], "caution": "The crystal's structure or ground state is in some doubt; see the notes after the results.", "values": {"filled_shells": {"Rb 4p": {"electrons_per_atom": 6.0, "centre_eV": -11.97, "lower_mark_eV": -12.3, "upper_mark_eV": -11.6}, "Pd 4d": {"electrons_per_atom": 9.4, "centre_eV": -2.02, "lower_mark_eV": -3.1, "upper_mark_eV": -0.7}, "Bi 6s": {"electrons_per_atom": 1.8, "centre_eV": -10.16, "lower_mark_eV": -11.6, "upper_mark_eV": -7.7}, "Bi 6p": {"electrons_per_atom": 3.8, "centre_eV": -1.58, "lower_mark_eV": -3.8, "upper_mark_eV": -0.2}}, "shares_within_0.3_eV_of_the_valence_band_top_percent": {"Bi 6p": 61, "Pd 4d": 32, "the rest": 6}, "shares_within_0.3_eV_of_the_conduction_band_bottom_percent": {"Bi 6p": 70, "Bi 6s": 9, "Pd 4d": 3, "the rest": 19}, "shares_of_the_highest_filled_state_percent": {"Bi 6p": 79, "Pd 4d": 16, "the rest": 5}, "shares_of_the_lowest_empty_state_percent": {"Bi 6p": 63, "Bi 6s": 13, "Pd 4d": 1, "the rest": 24}}, "structure": {"cell": {"a": 7.284, "b": 14.94, "c": 6.667}, "sites": [["Rb", "4c", 0, 0.192, 0.25], ["Rb", "4c", 0, 0.6033, 0.25], ["Pd", "4a", 0, 0, 0], ["Bi", "8g", 0.2041, 0.8931, 0.25]], "relaxed_in": "r²SCAN+rVV10", "starting_structure": "a calculated one, made by putting other elements into a structure from the Materials Project or the Crystallography Open Database and relaxing it with the learned potential PET-OMat"}, "ground_state": {"method": "r²SCAN+rVV10", "program": "our DFT code", "energy_above_hull_meV_per_atom": 0, "magnetic_order": "none"}, "notes_on_the_results": {"notes": ["The highest energy at which Rb 4p holds most of the states is −11.70 eV, and the next band begins 0.15 eV above that.", "The remaining notes are on the crystal's structure and ground state.", "Spin–orbit coupling narrows the gap in r²SCAN+rVV10 little, if at all. In our tests on such compounds of Pb, Bi or Po, that gap was typically 20 to 30% narrower than HSE06's, which may itself be too wide."]}, "run_times": {"this_property": ["Our DFT code, r²SCAN+rVV10 single point with density of states (10 atoms, 5×5×5 k-mesh, 9×9×9 k-mesh for the density of states): 30 s on 16 vCPUs (Intel Xeon)."]}}